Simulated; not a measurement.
{"formula": "K2PbSi4O10", "space_group": "P-1", "property": "relaxed structure and formation energy", "method": {"name": "r²SCAN", "program": "our DFT code", "known_error": "On oxides and halides in our tests, it missed measured formation enthalpies by 0.07 eV per atom and volumes by 1% on average. Its competing phases and elements may have used any of our builds. Put on one zero, their energies agreed within 0.13 meV per atom in nine of ten, but about one magnetic run in fifty ended in another state."}, "notes": ["A learned potential took the relaxation's first steps, and DFT finished it. No distortion of lower symmetry was looked for, except any that an order of spins or orbitals brings, so the crystal may be unstable against one.", "The values with spin–orbit coupling rest on a further run, with no atom moved. All the others leave it out. In our tests on six compounds, our DFT code and VASP differed by 0.01 eV per atom on average in the coupling's effect on the formation energy.", "The hull is built from a list of measured and predicted phases of these elements, in the same method. Most of those were relaxed by a learned potential and then loosely by DFT, which in a few left the potential's cell as it was.", "Without spin–orbit coupling, which lowers free atoms of Tl, Pb, Bi and Po, the cohesive energy is too high.", "A label such as K1 counts that element's sites, in the structure's order.", "The formation energy is relative to bcc K, fcc Pb, diamond Si and O₂ molecules.", "Our list of phases has no other structure of this formula, so none was compared.", "The gap in r²SCAN is typically 20 to 30% too narrow, by our tests.", "With spin–orbit coupling a gap in r²SCAN is usually too narrow, so it needn't be nearer the real one than the gap without."], "structure": {"cell": {"a": 7.147, "b": 8.157, "c": 10.474, "alpha": 98.92, "beta": 101.75, "gamma": 115.4}, "sites": [["K", "2i", 0.1545, 0.3016, 0.0016], ["K", "2i", 0.2282, 0.7682, 0.422], ["Pb", "2i", 0.2897, 0.2631, 0.5915], ["Si", "2i", 0.1227, 0.9025, 0.75], ["Si", "2i", 0.2656, 0.6111, 0.8137], ["Si", "2i", 0.3213, 0.1163, 0.2492], ["Si", "2i", 0.4143, 0.8016, 0.128], ["O", "2i", 0.0855, 0.1152, 0.1985], ["O", "2i", 0.1203, 0.9618, 0.6118], ["O", "2i", 0.1227, 0.6992, 0.7347], ["O", "2i", 0.1549, 0.3891, 0.7586], ["O", "2i", 0.2819, 0.6622, 0.9747], ["O", "2i", 0.2822, 0.9193, 0.1518], ["O", "2i", 0.3397, 0.058, 0.8743], ["O", "2i", 0.4001, 0.1327, 0.4045], ["O", "2i", 0.4162, 0.6847, 0.236], ["O", "2i", 0.4873, 0.287, 0.1986]], "relaxed_in": "r²SCAN", "before_relaxation": {"source": "a guess, made by putting other elements into another crystal's structure, and relaxing or resizing it with learned potentials", "space_group": "P-1", "cell": {"a": 7.147, "b": 8.251, "c": 10.498, "alpha": 99.42, "beta": 101.78, "gamma": 115.44}, "sites": [["K", "2i", 0.1615, 0.3065, 0.0025], ["K", "2i", 0.2332, 0.7748, 0.4214], ["Pb", "2i", 0.288, 0.2618, 0.5937], ["Si", "2i", 0.1205, 0.9023, 0.7508], ["Si", "2i", 0.2622, 0.6135, 0.8113], ["Si", "2i", 0.3221, 0.1163, 0.2489], ["Si", "2i", 0.4143, 0.8033, 0.1261], ["O", "2i", 0.0865, 0.1151, 0.1962], ["O", "2i", 0.1173, 0.9624, 0.6137], ["O", "2i", 0.1197, 0.7008, 0.7333], ["O", "2i", 0.1517, 0.3933, 0.7549], ["O", "2i", 0.2792, 0.6645, 0.9724], ["O", "2i", 0.283, 0.9195, 0.1526], ["O", "2i", 0.3395, 0.0567, 0.8758], ["O", "2i", 0.4001, 0.1349, 0.4045], ["O", "2i", 0.4184, 0.6863, 0.2319], ["O", "2i", 0.49, 0.285, 0.1998]]}}, "values": {"formation_energy_eV_per_atom": -2.699, "energy_above_hull_meV_per_atom": 0, "cohesive_energy_eV_per_atom": 5.73, "band_gap_eV": 4.33, "gap_is_direct": false, "least_direct_gap_eV": 4.42, "density_g_per_cm3": 3.57, "volume_Å3_per_atom": 15.28, "magnetic_order": "none", "formation_energy_with_spin_orbit_eV_per_atom": -2.681, "band_gap_with_spin_orbit_eV": 4.11, "least_direct_gap_with_spin_orbit_eV": 4.19, "dimensions_of_bonding": 3, "is_polar": false, "nearest_neighbours_Å": {"Si–O": 1.57, "Pb–O": 2.29, "K–O": 2.6}, "neighbours": {"K1": "9 O at 2.75 to 3.31 Å [1 more O at 3.71 Å]", "K2": "8 O (5 at 2.60 to 2.78 and 3 at 3.29 to 3.58 Å), 3 Si (1 at 3.50, 1 at 3.58 and 1 at 3.60 Å) and 2 Pb at 3.57 and 3.59 Å [1 more O at 3.97 Å]", "Pb": "5 O (4 at 2.29 to 2.51 and 1 at 2.85 Å)", "Si1, Si2, Si3 and Si4": "4 O at 1.57 to 1.66 Å [SiO₄ tetrahedron, angles 104 to 115°]", "O1 and O5": "2 Si at 1.63 to 1.66 Å (141 to 149° apart) and 2 K (1 at 2.75 to 2.76 and 1 at 3.20 to 3.31 Å)", "O2": "1 Si at 1.59 Å, 2 Pb at 2.29 and 2.85 Å and 1 K at 2.78 Å", "O3": "2 Si at 1.64 and 1.65 Å (138° apart) and 2 K at 3.42 and 3.58 Å", "O4 and O8": "1 Si at 1.57 to 1.58 Å, 1 Pb at 2.45 to 2.51 Å and 2 K at 2.60 to 2.75 Å", "O6, O7 and O10": "2 Si at 1.64 Å (130 to 143° apart) and 1 K at 2.79 to 3.10 Å", "O9": "1 Si at 1.59 Å, 1 Pb at 2.30 Å (Si–O–Pb 127°) and 2 K at 2.74 and 3.17 Å"}, "shortest_distances_of_other_pairs_Å": {"Si–Si": 2.98, "K–Si": 3.37, "Pb–Si": 3.47, "K–K": 3.87}, "lowest_mixture_of_other_formulas": [{"formula": "K2Si4O9", "space_group": "P6_3/m", "share_of_atoms": 0.551, "formation_energy_eV_per_atom": -2.862, "structure_is_from": "the Materials Project"}, {"formula": "K2Pb4Si8O21", "space_group": "P-1", "share_of_atoms": 0.257, "formation_energy_eV_per_atom": -2.587, "structure_is_by_analogy": true}, {"formula": "K2Pb2Si2O7", "space_group": "P-3", "share_of_atoms": 0.191, "formation_energy_eV_per_atom": -2.332, "structure_is_from": "OQMD"}], "energy_above_that_mixture_meV_per_atom": -9}, "notes_on_the_results": {"notes": ["Through its 5 O, Pb shares an edge with 1 Pb, and corners with 5 Si. Through its 4 O, Si1 shares corners with 2 Pb and 3 Si (Si–O–Si 130 to 141°). Through their 4 O, Si2 to Si4 each share corners with 1 Pb and 3 Si (Si–O–Si 130 to 149°). That count leaves out K.", "The relaxed crystal is itself among the listed phases, one built by analogy with a form of K₂CaSi₄O₁₀.", "No moments survive from a start with parallel spins.", "The band gap is indirect, from the zone-boundary point k = (0.5, −0.5, 0) to a point near k = (0.01, 0.27, −0.54). The least direct gap lies at a point near k = (0.45, −0.55, 0.05). Here k is in the reciprocal axes of the conventional cell."]}, "run_times": {"relaxation_and_ground_state": ["The learned potential PET-MAD, first guess at the structure, which DFT may not use (34 atoms): 14 s on 4 vCPUs (AMD EPYC).", "Our DFT code, r²SCAN single point, 2 runs (34 atoms): 33 s (24 k-points, spin-polarised) and 44 s (90 k-points) on 16 vCPUs (Intel Xeon).", "Our DFT code, r²SCAN single point (34 atoms, 12 k-points): 23 s on 4 vCPUs (Intel Xeon).", "Our DFT code, r²SCAN relaxation (34 atoms, 24 k-points, 6 steps): 22 s on 16 vCPUs (Intel Xeon).", "Our DFT code, r²SCAN single point with band energies, 3 runs (34 atoms, 24 k-points): from 12 s (bands at 30 k-points) to 53 s (bands at 94 k-points) on 16 vCPUs (Intel Xeon), summing to 92 s.", "Our DFT code, r²SCAN+SOC single point with band energies, 2 runs (34 atoms, 12 k-points): 31 s (with a search for the band edges over many further k-points) and 45 s (bands at 15 k-points) on 16 vCPUs (Intel Xeon).", "Together these used 74 vCPU-minutes."]}}